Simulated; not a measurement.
{"material": "NiSi₂ on InGaP₂(001)", "family": "semiconductors under one contact", "design": {"semiconductor": "InGaP2", "face": "(001)", "contact": "NiSi2"}, "name": "NiSi₂ on InGaP₂(001)", "semiconductor": "InGaP2", "semiconductor_face": "(001)", "contact": "NiSi2", "contact_structure": "fluorite type", "contact_space_group": "Fm-3m", "spin": "none, so any magnetic order is left out", "terminating_element": null, "segregated_element": null, "method": "Periodic cells of alternating semiconductor and contact, each with two interfaces and its own orientation of the contact, which takes the strain. The learned potential PET-MAD chose each cell's endings and arrangement. Our DFT code then relaxed all but the semiconductor's middle in r²SCAN (PAW, 480 eV). A barrier joins r²SCAN's Fermi level to the bulk's HSE06 band edges through the electrostatic potential in that middle, with spin–orbit coupling in the valence edge. It and the interface energy are means of the cell's two interfaces. The interface energy is against the bulk semiconductor and the strained contact, whose strain energy is the learned potential's, at the chemical potentials given, which are in the middle of any range that is left free, and against the pure element for any added atoms. That with no reservoir has each cell at the potentials that favour it least, of those that the two crystals allow with the difference between the two mixed elements held as given. A relaxation has settled once its forces are under 0.12 eV/Å and the next step promises under 0.03 eV, or once they are under 0.35 eV/Å and two steps have gained under 0.03 eV.", "check_against_measurements": {"summary": "The calculated electron barriers were compared with 84 published values, for cleanly laid metals and a few silicides on 16 semiconductors, and their difference between two semiconductors under one contact was 0.42 eV off (root mean square), or 0.38 eV without two partly finished cases. Diamond, SiC, GaN and ZnO were then set aside, as their barriers had been 0.6 to 1.2 eV off in separate checks of changing the contact, and on the other eleven it was 0.30 eV off, against 0.58 eV for predicting none, with barriers that were 0.16 eV too low on average, and nearly 0.4 eV on ZnS, ZnTe and CdTe. The difference between two contacts on one III–V crystal was worse than predicting none, and so was that between two nitrides or other such compounds on Si or Ge. On Ge, counting a later comparison, six of the seven contacts that were calculated under 0.35 eV measure 0.49 to 0.60. The ordered alloys, InAs, GaSb, AlSb, AlP, BP, BAs, BeTe, CdSe, the polar faces of CdS, compound contacts on any of these but Si and Ge, hole barriers, interface energies and the effect of changing the face are unchecked.", "properties": {"electron barrier": {"bar": "missed, with an error in a change of 0.42 eV, against a bar of 0.40 and 1.50 for predicting no change, once two partly finished cases are counted", "least_change_taken_as_resolved": "0.45 eV"}}, "failed": {"a barrier's change between two contacts on one III–V crystal": "an error in a change of 0.22 eV, against a bar of 0.40 and 0.17 for predicting no change", "a barrier's change between two nitrides or other such compounds on Si or Ge": "an error in a change of 0.36 eV, against a bar of 0.40 and 0.26 for predicting no change"}}, "notes": ["with one cell, the barrier is that of the arrangement found, and another search could give a different one", "every interface is clean and at 0 K; the search lets the outer 3 to 4 Å of each crystal mix, which for a reactive metal can take up most or all of the contact, as that may be only 11 Å thick", "the search is short and can miss the lowest arrangement, and the barriers have no image lowering or band bending", "the k-mesh is shifted to leave out the zone's centre, so states at a band's very edge aren't sampled; a negative barrier means that the Fermi level lies in the band, and its size is rough", "VASP supplied the band edges' small steps from the k-mesh to the true extrema, and the spin–orbit shift", "the two mixed elements' chemical potentials differ as the energies of formation of InP and GaP do, or as nearly as the contact allows", "InGaP₂ is an ordered crystal, which stands for the alloy with equal parts"], "caution": "Some of these results are doubtful; see the notes after them.", "electron_barrier_eV": 1.13, "hole_barrier_eV": 0.61, "hse06_band_gap_eV": 1.73, "interface_energy_J_per_m2": 0.26, "interface_energy_with_no_reservoir_J_per_m2": 0.7, "values_are": "means over the cells", "cells_without_a_result": 0, "barrier_standard_error_eV": 0.14, "barrier_standard_error_is": "from the 0.14 eV by which such a contact's cells usually scatter", "chemical_potentials_against_the_elements_eV": {"In": -0.35, "Ga": -0.64, "P": -0.35, "Ni": -0.53, "Si": -0.26}, "cells": [{"contact_face": "(100)", "contact_strains_percent": [5.1, 5.1], "area_angstrom2": 64.1, "formula": "Ga16In16Ni24P36Si40", "electron_barrier_eV": 1.13, "hole_barrier_eV": 0.61, "interface_energy_J_per_m2": 0.26, "k_mesh": [4, 4, 1], "largest_force_eV_per_angstrom": 0.066, "relaxation_settled": true, "thickest_mixed_layer_angstrom": 0.0, "contact_atoms": 64, "contact_atoms_over_3.6_angstrom_from_the_semiconductors": 48, "structure_from_the_learned_potential": {"lattice_angstrom": [[8.004, 0.0, 0.0], [0.0, 8.004, 0.0], [3.993, 3.977, 37.896]], "species": ["Ni", "Ni", "Ni", "Ni", "Si", "Si", "Si", "Si", "Si", "Si", "Si", "Si", "Ni", "Ni", "Ni", "Ni", "P", "P", "P", "P", "In", "In", "In", "In", "P", "P", "P", "P", "Ga", "Ga", "Ga", "Ga", "P", "P", "P", "P", "In", "In", "In", "In", "P", "P", "P", "P", "Ga", "Ga", "Ga", "Ga", "P", "P", "P", "P", "In", "In", "In", "In", "P", "P", "P", "P", "Ga", "Ga", "Ga", "Ga", "P", "P", "P", "P", "In", "In", "In", "In", "P", "P", "P", "P", "Ga", "Ga", "Ga", "Ga", "P", "P", "P", "P", "Ni", "Ni", "Ni", "Ni", "Si", "Si", "Si", "Si", "Si", "Si", "Si", "Si", "Ni", "Ni", "Ni", "Ni", "Si", "Si", "Si", "Si", "Si", "Si", "Si", "Si", "Ni", "Ni", "Ni", "Ni", "Si", "Si", "Si", "Si", "Si", "Si", "Si", "Si", "Ni", "Ni", "Ni", "Ni", "Si", "Si", "Si", "Si", "Si", "Si", "Si", "Si"], "cartesian_positions_angstrom": [[6.012, 2.006, -15.161], [6.012, 6.008, -15.161], [2.01, 2.006, -15.161], [2.01, 6.008, -15.161], [6.014, 4.006, -13.83], [6.014, 8.008, -13.83], [2.012, 8.008, -13.83], [2.012, 4.006, -13.83], [4.01, 6.01, -13.791], [4.01, 2.007, -13.791], [0.008, 6.01, -13.791], [0.008, 2.007, -13.791], [4.014, 0.007, -12.686], [4.014, 4.009, -12.686], [0.012, 0.007, -12.686], [0.012, 4.009, -12.686], [6.02, 4.01, -11.434], [6.02, 0.008, -11.434], [2.018, 0.008, -11.434], [2.018, 4.01, -11.434], [6.0, 2.01, -9.893], [1.998, 2.01, -9.893], [6.0, 6.012, -9.893], [1.998, 6.012, -9.893], [8.002, 2.006, -8.326], [4.001, 2.006, -8.326], [4.001, 6.008, -8.326], [8.002, 6.008, -8.326], [0.004, 0.006, -7.024], [0.004, 4.007, -7.024], [4.005, 8.01, -7.024], [4.005, 4.007, -7.024], [6.006, -0.0, -5.715], [6.006, 4.002, -5.715], [2.005, 8.004, -5.714], [2.004, 4.002, -5.714], [6.003, 6.003, -4.164], [6.003, 2.001, -4.164], [2.001, 6.003, -4.164], [2.001, 2.001, -4.164], [8.004, 6.003, -2.616], [0.0, 2.001, -2.616], [4.002, 6.003, -2.616], [4.002, 2.001, -2.616], [0.0, 0.0, -1.308], [0.0, 4.002, -1.308], [4.002, 8.004, -1.308], [4.002, 4.002, -1.308], [6.003, 0.0, 0.0], [6.003, 4.002, 0.0], [2.001, 8.004, 0.0], [2.001, 4.002, 0.0], [6.003, 6.003, 1.549], [6.003, 2.001, 1.549], [2.001, 6.003, 1.549], [2.001, 2.001, 1.549], [8.004, 6.003, 3.098], [0.0, 2.001, 3.098], [4.002, 6.003, 3.098], [4.002, 2.001, 3.098], [0.0, 0.0, 4.406], [0.0, 4.002, 4.406], [4.002, 8.004, 4.406], [4.002, 4.002, 4.406], [6.003, -0.006, 5.708], [6.003, 3.996, 5.708], [2.002, 7.998, 5.708], [2.002, 3.996, 5.709], [6.001, 5.998, 7.266], [1.999, 5.998, 7.266], [6.001, 1.996, 7.266], [1.999, 1.996, 7.266], [8.001, 5.992, 8.814], [-0.003, 1.99, 8.814], [4.0, 5.992, 8.814], [4.0, 1.99, 8.814], [8.0, 7.993, 10.123], [3.998, 7.993, 10.123], [3.998, 3.991, 10.123], [8.0, 3.991, 10.124], [1.997, 3.986, 11.424], [5.999, 7.988, 11.424], [1.997, 7.988, 11.424], [5.999, 3.986, 11.424], [5.998, 5.986, 12.683], [5.998, 1.984, 12.683], [1.996, 5.986, 12.683], [1.996, 1.984, 12.683], [3.995, 5.99, 13.784], [7.997, 5.99, 13.784], [3.995, 1.988, 13.784], [7.997, 1.988, 13.784], [6.004, 3.985, 13.822], [6.004, 7.987, 13.822], [2.002, 3.985, 13.822], [2.002, 7.987, 13.822], [4.003, 7.99, 15.156], [0.001, 7.99, 15.156], [4.003, 3.988, 15.156], [0.001, 3.988, 15.156], [-0.001, 1.986, 16.361], [-0.001, 5.989, 16.361], [4.001, 1.986, 16.361], [4.001, 5.989, 16.361], [2.002, 7.988, 16.403], [2.002, 3.986, 16.403], [6.004, 7.988, 16.403], [6.004, 3.986, 16.403], [6.004, 5.986, 17.676], [6.004, 1.984, 17.676], [2.002, 5.986, 17.676], [2.002, 1.984, 17.676], [6.003, 7.988, 18.943], [6.003, 3.986, 18.943], [2.001, 7.988, 18.943], [2.001, 3.986, 18.943], [0.002, 5.985, 18.944], [0.002, 1.983, 18.944], [4.004, 5.985, 18.944], [4.004, 1.983, 18.944], [4.003, 3.983, 20.215], [4.003, 7.985, 20.215], [0.001, 3.983, 20.215], [0.001, 7.985, 20.215], [4.003, 5.984, 21.526], [4.003, 1.982, 21.526], [0.0, 5.984, 21.526], [0.0, 1.982, 21.526], [6.005, 3.983, 21.485], [6.005, 7.985, 21.485], [2.003, 3.983, 21.485], [2.003, 7.985, 21.485]]}, "structure_relaxed_in_r2scan": {"lattice_angstrom": [[8.004, 0.0, 0.0], [0.0, 8.004, 0.0], [3.995, 3.981, 37.853]], "species": ["Ni", "Ni", "Ni", "Ni", "Si", "Si", "Si", "Si", "Si", "Si", "Si", "Si", "Ni", "Ni", "Ni", "Ni", "P", "P", "P", "P", "In", "In", "In", "In", "P", "P", "P", "P", "Ga", "Ga", "Ga", "Ga", "P", "P", "P", "P", "In", "In", "In", "In", "P", "P", "P", "P", "Ga", "Ga", "Ga", "Ga", "P", "P", "P", "P", "In", "In", "In", "In", "P", "P", "P", "P", "Ga", "Ga", "Ga", "Ga", "P", "P", "P", "P", "In", "In", "In", "In", "P", "P", "P", "P", "Ga", "Ga", "Ga", "Ga", "P", "P", "P", "P", "Ni", "Ni", "Ni", "Ni", "Si", "Si", "Si", "Si", "Si", "Si", "Si", "Si", "Ni", "Ni", "Ni", "Ni", "Si", "Si", "Si", "Si", "Si", "Si", "Si", "Si", "Ni", "Ni", "Ni", "Ni", "Si", "Si", "Si", "Si", "Si", "Si", "Si", "Si", "Ni", "Ni", "Ni", "Ni", "Si", "Si", "Si", "Si", "Si", "Si", "Si", "Si"], "cartesian_positions_angstrom": [[6.01, 2.006, -15.166], [6.01, 6.008, -15.166], [2.009, 2.006, -15.166], [2.009, 6.008, -15.166], [6.012, 4.006, -13.85], [6.012, 8.008, -13.85], [2.01, 8.008, -13.85], [2.01, 4.006, -13.85], [4.009, 6.008, -13.836], [4.009, 2.006, -13.836], [0.007, 6.008, -13.836], [0.007, 2.006, -13.836], [4.011, 0.004, -12.693], [4.011, 4.007, -12.693], [0.008, 0.004, -12.693], [0.008, 4.007, -12.693], [6.011, 4.006, -11.437], [6.011, 0.004, -11.437], [2.009, 0.004, -11.437], [2.009, 4.006, -11.437], [6.006, 2.005, -9.894], [2.004, 2.005, -9.895], [6.006, 6.007, -9.894], [2.004, 6.007, -9.895], [8.007, 2.003, -8.336], [4.004, 2.003, -8.336], [4.004, 6.005, -8.336], [8.007, 6.005, -8.336], [0.002, 0.001, -7.026], [0.002, 4.004, -7.026], [4.005, 8.005, -7.026], [4.005, 4.004, -7.026], [6.005, 0.001, -5.715], [6.005, 4.003, -5.715], [2.003, 8.005, -5.715], [2.003, 4.003, -5.715], [6.003, 6.003, -4.164], [6.003, 2.001, -4.164], [2.001, 6.003, -4.164], [2.001, 2.001, -4.164], [8.004, 6.003, -2.616], [0.0, 2.001, -2.616], [4.002, 6.003, -2.616], [4.002, 2.001, -2.616], [0.0, 0.0, -1.308], [0.0, 4.002, -1.308], [4.002, 8.004, -1.308], [4.002, 4.002, -1.308], [6.003, 0.0, 0.0], [6.003, 4.002, 0.0], [2.001, 8.004, 0.0], [2.001, 4.002, 0.0], [6.003, 6.003, 1.549], [6.003, 2.001, 1.549], [2.001, 6.003, 1.549], [2.001, 2.001, 1.549], [8.004, 6.003, 3.098], [0.0, 2.001, 3.098], [4.002, 6.003, 3.098], [4.002, 2.001, 3.098], [0.0, 0.0, 4.406], [0.0, 4.002, 4.406], [4.002, 8.004, 4.406], [4.002, 4.002, 4.406], [6.003, -0.003, 5.716], [6.003, 3.999, 5.716], [2.001, 8.001, 5.716], [2.001, 3.999, 5.716], [6.002, 5.999, 7.269], [2.0, 5.999, 7.268], [6.002, 1.998, 7.269], [2.0, 1.998, 7.268], [8.003, 5.995, 8.818], [-0.001, 1.992, 8.818], [4.0, 5.995, 8.818], [4.0, 1.992, 8.818], [8.002, 7.995, 10.13], [4.0, 7.995, 10.13], [4.0, 3.993, 10.129], [8.002, 3.993, 10.129], [1.999, 3.989, 11.432], [6.001, 7.991, 11.433], [1.999, 7.991, 11.433], [6.001, 3.989, 11.433], [6.002, 5.99, 12.706], [6.002, 1.988, 12.706], [2.0, 5.99, 12.706], [2.0, 1.988, 12.706], [4.001, 5.988, 13.851], [8.004, 5.988, 13.851], [4.001, 1.986, 13.851], [8.004, 1.986, 13.851], [6.003, 3.989, 13.855], [6.003, 7.991, 13.855], [2.001, 3.989, 13.855], [2.001, 7.991, 13.855], [4.002, 7.989, 15.177], [-0.0, 7.989, 15.177], [4.002, 3.987, 15.177], [0.0, 3.987, 15.177], [-0.0, 1.986, 16.397], [-0.0, 5.988, 16.397], [4.002, 1.986, 16.397], [4.002, 5.988, 16.397], [2.001, 7.988, 16.422], [2.001, 3.986, 16.422], [6.003, 7.988, 16.422], [6.003, 3.986, 16.422], [6.003, 5.987, 17.685], [6.003, 1.985, 17.685], [2.001, 5.987, 17.685], [2.001, 1.985, 17.685], [6.004, 7.988, 18.933], [6.004, 3.986, 18.933], [2.002, 7.988, 18.933], [2.002, 3.986, 18.933], [-0.0, 5.986, 18.933], [-0.0, 1.984, 18.933], [4.002, 5.986, 18.933], [4.002, 1.984, 18.933], [4.003, 3.986, 20.183], [4.003, 7.988, 20.183], [0.001, 3.986, 20.183], [0.001, 7.988, 20.183], [4.003, 5.986, 21.469], [4.003, 1.984, 21.469], [0.001, 5.986, 21.469], [0.001, 1.984, 21.469], [6.004, 3.985, 21.442], [6.004, 7.987, 21.442], [2.002, 3.985, 21.442], [2.002, 7.987, 21.442]]}}], "notes_on_the_results": {"notes": ["in cell 1 the two interfaces together are rich in the semiconductor's anions, as the search could choose among a face's endings and add atoms; a real contact with fewer to draw on could have another barrier", "the search could add or remove atoms at the chemical potentials given, as if from a reservoir, and the interface energy includes what that gained; had the two crystals been their only source, with pure elements left over or the alloy's proportions shifted, the same cells would give 0.70 J/m², or less if those elements reacted in turn", "along (001) this ordered alloy is a stack of pure planes, and the search tried only three of each face's four endings, so which parent compound's layer meets the contact, and a surplus of up to a plane, may come from that limit or from only a slight preference"]}, "run_times": ["structure search with the learned potential PET-MAD, 5 runs (129 to 214 atoms): 521 to 889 s each on 16 vCPUs (AMD EPYC, Intel Xeon).", "r²SCAN relaxation in our DFT code (132 atoms): 80 s on 16 vCPUs (AMD EPYC).", "r²SCAN single point in our DFT code (132 atoms): 467 s on 16 vCPUs (AMD EPYC)."]}